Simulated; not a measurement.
{"formula": "Ti5Zn", "space_group": "Cmmm", "property": "Bader charges", "method": {"name": "r²SCAN, with Bader's analysis of an all-electron density by linearised augmented plane waves (LAPW), on the structure that was relaxed by PAW", "program": "The DFT code, after a first analysis in the DFT code", "known_error": "LAPW is used since a first analysis by PAW showed a very flat density between the atoms. There a small change of the density can create, remove or multiply the electrons outside the atoms, and the DFT code warns that even a small error or strain can change an atom's charge by over 1 e. We give no figure for LAPW's own error, and these values are for one functional, one volume and one k-mesh, and for its default basis. A larger basis can still change or remove a faint maximum."}, "notes": ["Sites are numbered by element in the order of the structure's list, and are given only where an element's atoms differ by 0.05 e or more.", "A Bader charge is not an oxidation state: in a salt it's usually smaller, and in an alloy it also counts how the atoms share the space.", "Our own script averages the atoms' charges, and gives any maximum of the density on a bond between two like atoms of a non-metal or metalloid to those atoms.", "Electrons between the atoms, as in an electride, count as an atom's unless the density has a maximum there.", "The remaining notes are on the crystal's structure and ground state.", "r²SCAN can give a metal moments that are too large, or that the real one lacks, and can choose the wrong order."], "values": {"mean_charges_e": {"Ti": 0.42, "Zn": -1.62}, "charges_of_unlike_sites_e": {"Ti1": 0.3, "Ti2": 0.45, "Ti3": 0.45}, "mean_basin_volumes_Å3": {"Ti": 15.1, "Zn": 22.7}, "electrons_outside_the_atoms_per_formula_unit": 0.48}, "structure": {"cell": {"a": 4.077, "b": 11.905, "c": 4.14}, "sites": [["Ti", "2a", 0, 0, 0], ["Ti", "4i", 0, 0.3302, 0], ["Ti", "4j", 0, 0.1673, 0.5], ["Zn", "2c", 0.5, 0, 0.5]], "relaxed_in": "r²SCAN", "starting_structure": "a calculated one from the Alexandria database"}, "ground_state": {"method": "r²SCAN", "program": "dft", "energy_above_hull_meV_per_atom": 23, "magnetic_order": "antiferromagnetic"}, "notes_on_the_results": {"notes": ["The density has maxima away from the nuclei, whose 0.48 electrons per formula unit belong to no atom.", "Those maxima are faint: on the way to a nearby nucleus the density falls by at most 0.31%. The charges of a formula unit's atoms add up to the electrons outside the atoms, and so depend on them too.", "Without the faint maxima, the charge of one of Ti's sites would be about 0.12 e lower, by a rough estimate that shares each maximum equally among its nearest atoms.", "No other run in this record confirms LAPW's figures.", "The LAPW run was spin-polarised, and its cell of 12 atoms ended with an absolute magnetisation of 4.96 μB, for the first analysis's 4.89.", "The basins leave out 2% of the cell, where the density is under 0.001 electrons per bohr³ or belongs to no atom."]}, "run_times": {"this_property": ["r²SCAN single point with Bader charges (12 atoms, 432 k-points, spin-polarised): 47 s on 16 vCPUs (Intel Xeon).", "r²SCAN all-electron LAPW single point with Bader charges (12 atoms, 432 k-points, spin-polarised): 7.5 min on 4 vCPUs (Intel Xeon).", "Together these used 43 vCPU-minutes."]}}